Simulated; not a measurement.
{"fragment": "SiH2N(CH3)2", "formula": "SiC2H8N", "face": "ScSi(010)", "about": "Part of a network of reactions for the thermal atomic layer deposition of ScSi on itself. The slab was cut from the crystal at rev-vdW-DF2's lattice (a = 3.975, b = 9.870, c = 3.658 Å), and is 7.6 Å thick, with its lowest 50% of atoms held and Sc and Si outermost. In rev-vdW-DF2 it had the lowest surface energy of 26 endings of 9 low-index faces that aren't polar, each in its smallest cell, at chemical potentials midway between those of the film's equilibria with its two neighbouring solids. In rev-vdW-DF2's tests of this slab with Cl, CO and an adatom, a finer k-mesh than the energies' moved an energy of adsorption by up to 0.01 eV (0.6%), a wider cell (where the site was the same) by 0.007 eV (0.3%), and more held layers by 0.02 eV (1.1%), where the percentages are of those energies' mean size. Its low work function can bring the program's warning of density in the vacuum, but 7.5 Å more vacuum moved the energies of HN(CH₃)₂, CH₃ and Br by at most 0.001 eV (0.1% of their binding).", "method": "Plane-wave PAW DFT. rev-vdW-DF2 made the structures and vibrations, from starts that learned potentials proposed, and r²SCAN+rVV10, optB88-vdW and RPBE are single points on those structures. optB88-vdW is close kin to rev-vdW-DF2, so their agreement shows little, and RPBE has no dispersion, so it binds large fragments too weakly. A star marks what is adsorbed. Each fragment is alone in its cell on a clean face, where a film that grows is crowded and rough. Energies are electronic, with no zero-point energy unless they say so. The slab is Sc32Si32, with its lowest 32 atoms held, in a cell of 1.16 nm² by 25 Å, with a dipole correction. Its k-mesh is 2×2 shifted for structures and 3×3 for energies, which are extrapolated from a Gaussian smearing of 0.2 eV. Each energy had a search for lower electronic states. rev-vdW-DF2's also tested for a magnet, and the other methods have spin only where it found one. Free molecules and solids were relaxed in rev-vdW-DF2 too, in cells and meshes of their own, and each method has one cutoff for them and the slab. Atoms count as bonded within 1.22 times the sum of their covalent radii plus 0.1 Å, and hollows of different stacking aren't told apart. Wavenumbers are with the slab held still, so by the reduced mass the stretch of a bond to one of its atoms is too low, by up to about half where that atom is much the lighter.", "search": "The learned potential PET-MAD relaxed 112 starts, which were made by docking it at random sites. It then tried 64 changes to the lowest. Another learned potential relaxed 144 more starts. DFT relaxed 5 of the proposed structures.", "known_errors": ["Against 9 binding energies of H, O and small molecules on Ru, Rh and Ir, derived from measurements, the mean absolute error was 0.33 eV (29% of the mean size) in rev-vdW-DF2, 0.49 (43%) in r²SCAN+rVV10, 0.33 (29%) in optB88-vdW and 0.29 (25%) in RPBE. In rev-vdW-DF2, all of them were too strong. RPBE's error is mostly that of NH₃ and two alkanes, which it binds too weakly or not at all. In rev-vdW-DF2, 7 differences between them of over 0.2 eV (0.61 on average) were 25% off, and 100% had the right sign. So rev-vdW-DF2 missed our pass mark (0.2 eV and 25%, with differences under 50% off and 85% right in sign). Trends between faces are barely tested. No measured case had a halogen, a precursor or a large ligand, or was on Mo or a compound.", "A random 75 early fragments were searched again, about three times as hard and from another seed. In rev-vdW-DF2 that found a state over 0.1 eV lower (3% of a mean formation energy) in 6 of them, by at most 0.8 eV. The larger ones among them had had about 50 to 65 starts on PET-MAD, where later ones have 112."], "first_starts_that_became_something_else_on_PET-MAD": {"SiHN(CH3)2* + H*": 1}, "formation_energy_eV": {"reaction": "2 CH4(g) + NH3(g) + SiH4(g) → SiH2N(CH3)2* + 3.5 H2(g)", "rev-vdW-DF2": 0.13, "r²SCAN+rVV10": 0.33, "optB88-vdW": -0.01, "RPBE": 1.46, "range": "1.47 eV, 305% of their mean size (0.34 eV without RPBE)", "signs": "too near zero to tell"}, "in_rev-vdW-DF2": {"bonded": "N to 1 Sc; Si to 2 Sc", "bonds_to_the_slab_Å": {"N5–Sc(s)": [2.3], "Si10–Sc(s)": [2.81, 3.21]}, "own_bonds_Å": {"C1–N5": 1.48, "N5–C6": 1.48, "N5–Si10": 1.89, "Si10–H11": 1.52, "Si10–H12": 1.52}, "bader_charge_e": -0.73, "bader_charges_e": {"C1": 0.29, "N5": -1.37, "C6": 0.31, "Si10": 1.43}, "work_function_eV": {"clean": 2.93, "with_it": 3.3}, "d_band_centre_of_the_bonded_atoms_when_clean_eV": 1.38, "largest_move_of_a_slab_atom_Å": 0.19, "wavenumbers_cm-1": "45 54 83 142 167 183 260 278 303 334 361 430 526 725 785 896 909 1016 1074 1110 1137 1201 1380 1404 1413 1426 1436 1440 1967 1997 2874 2884 2931 2945 2973 3003", "poses_and_their_eV_above_it_on_the_structures_mesh": [["N to 1 Sc; Si to 2 Sc", 0.0], ["N to 1 Sc; Si to 2 Sc and 1 Si; H to 1 Sc", 0.01], ["N to 1 Sc; Si to 4 Sc and 1 Si; H to 1 Sc (×2)", 0.1]], "structure_Å": "C1 0.00 0.00 3.03; H2 0.13 0.15 4.12; H3 -0.91 -0.60 2.86; H4 -0.13 0.99 2.56; N5 1.18 -0.68 2.45; C6 1.38 -1.95 3.17; H7 2.25 -2.49 2.76; H8 0.49 -2.60 3.05; H9 1.55 -1.78 4.25; Si10 2.68 0.46 2.51; H11 3.72 -0.51 3.05; H12 2.32 1.23 3.77; Sc(s) 0.95 -0.90 0.17; Sc(s) 3.35 1.72 0.09"}, "run_times": ["a search for a fragment's poses with the learned potential PET-MAD (76 atoms): 342 s on 16 vCPUs (Intel Xeon).", "relaxations with a learned potential, and not DFT (76 atoms): 17 s on one shared H100.", "rev-vdW-DF2 relaxation of a slab, 6 runs (64 to 76 atoms): 66 to 399 s each on 16 vCPUs (AMD EPYC, Intel Xeon).", "rev-vdW-DF2 single point on a slab, with a search for lower electronic states, 4 runs (64 to 76 atoms): 26 to 501 s each on 16 vCPUs (AMD EPYC, Intel Xeon).", "r²SCAN+rVV10 single point on a slab, with a search for lower electronic states, 2 runs (64 to 76 atoms): 99 to 164 s each on 16 vCPUs (AMD EPYC).", "optB88-vdW single point on a slab, with a search for lower electronic states, 2 runs (64 to 76 atoms): 34 to 160 s each on 16 vCPUs (AMD EPYC, Intel Xeon).", "RPBE single point on a slab, with a search for lower electronic states, 2 runs (64 to 76 atoms): 47 to 48 s each on 16 vCPUs (Intel Xeon).", "rev-vdW-DF2 force constants of an adsorbate by finite differences in the DFT code, 2 runs (76 atoms): 419 to 673 s each on 16 vCPUs (AMD EPYC, Intel Xeon)."]}